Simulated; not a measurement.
{"formula": "Ca2Zr7O16", "space_group": "R-3", "property": "lattice thermal conductivity", "of": {"temperature_K": 600}, "method": {"name": "the phonons' Boltzmann equation with three-phonon, four-phonon and isotope scattering, and wave-like tunnelling between branches, on forces from r²SCAN", "program": "The DFT code, phono3py 4.13 and FourPhonon 1.3, with our own scripts for the force constants", "known_error": "In our test of r²SCAN near 300 K on 7 crystals with such strongly damped phonons, it was typically a factor of 1.4 from the measured value, and mostly too low."}, "notes": ["The crystal is taken as perfectly ordered, and any mixing of its elements on one kind of site, as in a solid solution, would usually lower the conductivity, and greatly if their masses differ widely.", "The conductivity is a mean over directions, for the perfect lattice as it is at 0 K, whether or not that survives to this temperature.", "The force constants were fitted to the forces in 56 randomly displaced supercells, with Born charges found by perturbation theory with r²SCAN.", "The strongest bonds set the cubic forces' share, which says little of a loosely held atom.", "The carriers' medians are weighted by the heat that each mode carries, and that of the free path needn't be the product of the other two. These medians follow whichever modes still carry the heat, so more scattering can raise them.", "Branches are counted from the lowest at each wavevector.", "The phonons' mesh has 225 wavevectors, and a listed mode's share of the heat is that of all its equivalent wavevectors together. The modes nearest Γ also stand for the longer waves that the mesh misses, so their shares, and those of the lowest frequencies, depend on the mesh.", "Tunnelling between branches is in the conductivity, and is left out of the shares of the heat and of the medians.", "The grains' walls are taken to scatter every phonon. The values by axis within one grain have the bulk crystal's tunnelling.", "An element's sites are numbered in the order in which the structure lists them.", "Wavevectors q are in the reciprocal axes of the conventional cell.", "The remaining notes are on the crystal's structure and ground state.", "The gap in r²SCAN is typically 20 to 30% too narrow, by our tests."], "caution": "Some of these results are doubtful; see the notes after them.", "structure": {"cell": {"a": 6.368, "c": 26.512}, "sites": [["Ca", "6c", 0, 0, 0.3331], ["Zr", "3a", 0, 0, 0], ["Zr", "18f", 0.001, 0.3734, 0.8862], ["O", "6c", 0, 0, 0.2386], ["O", "6c", 0, 0, 0.425], ["O", "18f", 0.0086, 0.2903, 0.9599], ["O", "18f", 0.0142, 0.2906, 0.1361]], "relaxed_in": "r²SCAN", "starting_structure": "a guess, made by putting other elements into another crystal's structure, and relaxing or resizing it with learned potentials"}, "values": {"conductivity_W_per_m_K": 2.8, "conductivity_by_axis_W_per_m_K": {"a": 2.8, "b": 2.8, "c": 2.7}, "isotopically_pure_conductivity_W_per_m_K": 2.8, "conductivity_in_100_nm_grains_W_per_m_K": 2.5, "conductivity_by_axis_within_one_100_nm_grain_W_per_m_K": {"a": 2.5, "b": 2.5, "c": 2.4}, "frequency_below_which_heat_is_carried_in_100_nm_grains_cm-1": {"50%": 88, "90%": 223}, "percent_of_heat_by_the_lowest_three_branches_in_100_nm_grains": 79, "lattice_thermal_diffusivity_mm2_per_s": 0.89, "isochoric_heat_capacity_MJ_per_m3_K": 3.1, "heat_carriers": {"median_free_path_nm": 13, "median_speed_km_per_s": 3.9, "median_lifetime_ps": 2.6, "percent_of_heat_capacity_that_carries_half_the_heat": 0.5}, "frequency_below_which_heat_is_carried_cm-1": {"50%": 83, "90%": 184}, "percent_of_heat_by_frequency_cm-1": {"0 to 50": 17, "50 to 100": 60, "100 to 150": 11, "150 to 200": 3, "200 to 250": 2, "250 to 300": 2, "300 to 350": 1, "over 350": 4}, "percent_of_heat_by_branch": {"1": 22, "2": 35, "3": 25, "4": 3, "5": 2, "6": 0, "7 to 75": 13}, "modes_that_carry_the_most_heat": [{"branch": 2, "at": "q = (1/5, 0, 0)", "equivalent_wavevectors": 6, "frequency_cm-1": 54, "speed_km_per_s": 4.2, "lifetime_ps": 9.5, "percent_of_heat": 7.5}, {"branch": 3, "at": "q = (1/5, 0, 0)", "equivalent_wavevectors": 6, "frequency_cm-1": 89, "speed_km_per_s": 6.8, "lifetime_ps": 2.5, "percent_of_heat": 5.1}, {"branch": 3, "at": "q = (0, 0, 1/3)", "equivalent_wavevectors": 2, "frequency_cm-1": 32, "speed_km_per_s": 7.7, "lifetime_ps": 20, "percent_of_heat": 4.7}, {"branch": 2, "at": "q = (1/5, 0, 1/3)", "equivalent_wavevectors": 6, "frequency_cm-1": 54, "speed_km_per_s": 4.2, "lifetime_ps": 6.4, "percent_of_heat": 4.4}, {"branch": 3, "at": "q = (0, 1/5, 1/3)", "equivalent_wavevectors": 6, "frequency_cm-1": 95, "speed_km_per_s": 6.7, "lifetime_ps": 2.5, "percent_of_heat": 4.4}, {"branch": 2, "at": "q = (0, 1/5, 1/3)", "equivalent_wavevectors": 6, "frequency_cm-1": 55, "speed_km_per_s": 4.2, "lifetime_ps": 6.0, "percent_of_heat": 4.2}, {"branch": 3, "at": "q = (1/5, 0, 1/3)", "equivalent_wavevectors": 6, "frequency_cm-1": 94, "speed_km_per_s": 6.5, "lifetime_ps": 2.2, "percent_of_heat": 3.8}, {"branch": 1, "at": "q = (0, 0, 1/3)", "equivalent_wavevectors": 2, "frequency_cm-1": 18, "speed_km_per_s": 4.3, "lifetime_ps": 37, "percent_of_heat": 2.7}], "heat_capacity_weighted_anharmonic_linewidth_percent_of_frequency": 6.4, "cubic_forces_at_classical_thermal_displacements_percent_of_harmonic": 18, "four_phonon_percent_of_heat_carrying_phonons_scattering": 11, "tunnelling_percent_of_conductivity": 37}, "ground_state": {"method": "r²SCAN", "program": "dft", "energy_above_hull_meV_per_atom": 0, "magnetic_order": "none"}, "notes_on_the_results": {"notes": ["The conductivity would be 8% higher without four-phonon scattering, and unchanged in the relaxation-time approximation.", "Our own correction for the longest sound waves, which phono3py's mesh samples poorly, gives 5% of the conductivity.", "Tunnelling isn't calculated again for the mean values without four-phonon scattering, with one isotope of each element and in grains, but is held at 1.0 W/(m K).", "By the fitted force constants, the lowest optical mode at Γ is 116 cm⁻¹, moving the atoms mostly perpendicular to c, with 40% of its kinetic energy on Zr (21% on Zr2 and 20% on Zr1), 38% on Ca and 21% on O (15% on O3); and the lowest mode of the waves that double the cell, at q = (0, 0, 3/2), is 70 cm⁻¹, moving the atoms mostly perpendicular to c, with 77% of its kinetic energy on Zr (77% on Zr2) and 23% on O (13% on O4).", "At 600 K its phonons are strongly damped. Heat then also shifts their frequencies, which is left out, and can change the value by a third or more.", "A separate calculation of its harmonic spectrum, by frozen waves, found no imaginary mode at its own wavevectors."]}, "run_times": {"this_property": ["Drawing of randomly displaced supercells: 3 s on 4 vCPUs (AMD EPYC).", "r²SCAN single point, 60 runs: from 7 s (75 atoms, 4 k-points) to 30 s (125 atoms, 6 k-points) on 16 vCPUs (AMD EPYC), summing to 16 min.", "r²SCAN DFPT permittivity and Born charges with their ground state (25 atoms, 32 k-points, further k-points of its own for the field's response): 13 s on 16 vCPUs (AMD EPYC).", "phono3py and FourPhonon, phonon Boltzmann transport with three-phonon scattering and randomly sampled four-phonon processes, after a fit of force constants to given forces (25 atoms, 225 three-phonon q-points): 5.0 min on 16 vCPUs (Intel Xeon).", "Together these used 5.5 vCPU-hours."]}}